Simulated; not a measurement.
{"formula": "MgCdZn2Se4", "space_group": "I-42m", "property": "point defect", "of": {"defect": "N on Se's site"}, "method": {"name": "r²SCAN+rVV10 supercell at one k-point, searched from several starting structures in PBEsol, corrected for its size, and set against HSE06's band edges", "program": "VASP 6.6.1, with our DFT code for the band edges and the permittivity, and pydefect 0.10.1 for the correction", "known_error": "Twenty-four acceptors' levels were 0.26 eV from measured ones on average, and mostly too deep, and localised holes were up to 0.8 eV too deep; formation energies were 0.5 eV off for Schottky and Frenkel pairs, nearly all in halides, and a like calculation of neutral oxygen vacancies was 0.8 eV off."}, "notes": ["Charges from +3 to −1 were calculated, in a supercell of 48 atoms whose images lie 10.9 Å apart. There, at one mean-value k-point, away from Γ, VASP relaxed 17 defect structures with PBEsol, and then, with r²SCAN+rVV10, the best at each charge that the defect held. A relaxation stops, often at its first step in the second functional, once it is predicted to gain under 4 meV more in the first or 8 meV in the second, and that gain is counted. One that runs out of steps may have up to 50 meV left. The size correction (after Kumagai and Oba) uses a static permittivity of 8.7 to 8.8 by axis.", "N₂ is taken as no richer than at 1000 K and 1 bar, and all else is at 0 K.", "The remaining notes are on the crystal's structure and ground state.", "The gap in r²SCAN+rVV10 is typically 20 to 30% too narrow, by our tests."], "caution": "Some of these results are doubtful; see the notes after them.", "values": {"host_band_gap_eV": 2.43, "stable_charges": [0, -1], "further_charges_may_be_stable": true, "transition_levels": [{"charges": "0/-1", "above_valence_band_eV": 0.34, "below_conduction_band_eV": 2.09}], "formation_energy_with_fermi_level_at_valence_band_top_eV": {"+1": 3.51, "0": 2.99, "-1": 3.33}, "formation_energy_with_fermi_level_in_mid_gap_eV": 2.12, "growth_for_these_energies": {"favours_the_defect": "most", "chemical_potentials_from_elements_at_0_K_eV": {"N": -1.03, "Se": -1.45}, "in_equilibrium_with": ["the phases into which the crystal would decompose, in its place", "elemental Cd", "N₂ gas at 1000 K and 1 bar", "solid CdSe from the Materials Project"]}, "unpaired_electrons": {"0": 1, "-1": 0}}, "structure": {"cell": {"a": 5.795, "c": 11.774}, "sites": [["Mg", "2a", 0, 0, 0], ["Cd", "2b", 0, 0, 0.5], ["Zn", "4d", 0, 0.5, 0.25], ["Se", "8i", 0.2438, 0.2438, 0.1343]], "relaxed_in": "r²SCAN+rVV10", "starting_structure": "a calculated one from the Alexandria database"}, "ground_state": {"method": "r²SCAN+rVV10", "program": "our DFT code", "energy_above_hull_meV_per_atom": 22, "magnetic_order": "none"}, "notes_on_the_results": {"notes": ["Aligned by the mean electrostatic potential, HSE06's valence-band top lies 0.32 eV below r²SCAN+rVV10's, and its conduction-band bottom 0.21 eV above r²SCAN+rVV10's, whose gap is 1.91 eV with the supercell's settings. Unless it is said below, a deep level stays put while those edges move, so its depth changes by that edge's shift.", "At the level (0/−1) the hole is localised on a single N (one with 1 Cd, 1 Mg and 2 Zn neighbours). Its energy is taken from the orbital that it empties, in the distorted cell with that orbital filled, since r²SCAN would spread it out, and moves with the valence-band top from r²SCAN to HSE06. In our tests holes that spread this far over their neighbours came out 0.2 to 0.3 eV too deep in a cell of the usual size. So this acceptor may really be shallow. It isn't known whether the defect can turn positive, since no starting structure put a second hole into the first one's distortion.", "At a charge of −1, it has 2 Zn at 1.96 Å, 1 Mg at 2.03 Å and 1 Cd at 2.20 Å, where Se had 2 Zn at 2.46 Å, 1 Mg at 2.55 Å and 1 Cd at 2.63 Å. At a charge of 0 the defect has the localised hole. 38% of its orbital is on one N, with 7% on one Se and 6% on one Cd nearby. The N's 2 bonds to Zn, of 1.96 Å, lengthen by 0.01 Å, its bond to Mg, of 2.03 Å, lengthens by 0.09 Å, and its bond to Cd, of 2.20 Å, lengthens by 0.12 Å.", "At a charge of +1 it or the atoms near it can rearrange, but the best such structure that was found misses being stable by 0.52 eV where it comes nearest: it has 1 Se at 2.01 Å, 2 Zn at 2.03 Å and 1 Mg at 2.12 Å, where Se had 2 Zn at 2.46 Å, 1 Mg at 2.55 Å and 1 Cd at 2.63 Å (of which 1 Cd is now 4.19 Å away), and lies 1.1 Å off the site, and one Se atom has moved 1.0 Å towards the defect's site.", "These energies put the crystal 22 meV per atom above its competing phases of other formulas, which is within the functional's error, so it is taken as level with them, which narrows the chemical potentials' range or fixes them.", "The following capture's numbers are only for information, and aren't settled, since the carrier is loosely trapped, and in GaN such a one's emission came out 0.8 eV too low. At a charge of 0 the defect can capture an electron from the conduction-band bottom, which frees 2.09 eV. The atoms then move, by 2.5 amu^½ Å in mass-weighted distance, and give 0.29 eV to phonons, so the emission peaks at 1.80 eV. Of that relaxation, 0.11 eV is the correction for the cell's size, mostly for the ions' polarisation beyond it. The motion and its forces are only those within the cell. By the forces that set off that motion, the phonons' mean energy is 35 meV, and so the Huang–Rhys factor is 8.3. That makes the band 0.24 eV wide at half its height in the cold, and 0.31 eV at 300 K. The two states' parabolas cross 2.8 eV up, which is the classical barrier to capture without light. Any error in HSE06's gap passes into these energies.", "Only the nearest neighbours are listed, so longer bonds may be left out. HSE06 often makes so wide a gap too narrow, by a few tenths of an eV or, in the widest, by over 2 eV, so levels may lie further from one edge or both than is given, and one just inside the true gap may be missed. The edges' error also passes into the formation energies of charged states, and of those with a shallow or localised carrier."]}, "run_times": {"this_property": ["Our DFT code, r²SCAN single point, 2 runs (8 atoms): 9 s (75 k-points) and 13 s (200 k-points) on 4 vCPUs (AMD EPYC).", "Our DFT code, r²SCAN single point with band energies, 2 runs (8 atoms, 75 k-points): 9 s (bands at 3 k-points) and 21 s (bands at 49 k-points) on 4 vCPUs (AMD EPYC).", "Our DFT code, HSE06 single point with band energies (8 atoms, 75 k-points, bands at 1 k-point): 51 s on 16 vCPUs (AMD EPYC).", "Our DFT code, r²SCAN single point with band energies (8 atoms, 5×5×5 k-mesh, bands at 4 k-points): 11 s on 4 vCPUs (AMD EPYC).", "Our DFT code, r²SCAN DFPT Γ-point phonons, permittivity and Born charges with their ground state (8 atoms, 75 k-points, 6×6×6 k-mesh for the density and further k-points of its own for the field's response): 40 s on 16 vCPUs (AMD EPYC).", "pydefect, finite-size charge corrections, 25 runs: 1 to 4 s each on 4 vCPUs (AMD EPYC), summing to 65 s.", "Its runs, timed or not, include those on the perfect crystal, and any on an element, but not those behind its hull of competing phases."]}}